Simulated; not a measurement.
{"formula": "ZnTeO3", "space_group": "P2_1/c", "property": "orbital make-up of the electronic states", "method": {"name": "r²SCAN, with Löwdin's projections of the states", "program": "our DFT code", "known_error": "In our tests on 61 crystals, our DFT code and VASP agreed within 0.05 eV on a centre and 1 point on a share nine times in ten, but another choice of orbitals often changes a share by 10 to 60% of itself, and typically moves a centre by 0.1 eV, or by 0.3 for an early metal's d and 0.7 for a metal's p."}, "notes": ["Our DFT code projects the states on free atoms' orbitals, made orthogonal by Löwdin's method, and our own script averages over energy, so counts and shares are approximate.", "A shell's centre is the mean energy of the middle 80% of its filled states, over all its element's atoms, and its marks are the means around their 10% and 90% points. Its count includes its share of the bonds, so a formally empty shell has one too.", "What a shell has below the lowest energy that is counted, as in the 2s bands of N, O and F, is left out, so its count can be short.", "In our tests against measurement (in arXiv:1505.05245 and arXiv:2007.11150), r²SCAN put the d states of Zn and Cd 1.6 to 3.2 eV too high.", "Energies are from the valence-band top, and states are counted down to −12 eV, or −17 for Zn 3d and Te 5s. A shell may have gaps between its marks, so its centre is a mean and needn't be a level. Weight in a distant band can pull a mark far out, and the centre too.", "The shares of the highest filled and the lowest empty state are means over any states that are degenerate with them. Those within 0.3 eV can differ, since a flatter band nearby can outweigh that state.", "The rest of the states lies in shells that aren't named, such as most elements' outer s, or in no orbital, as between the atoms. Most metals' empty p shells aren't projected on, so their neighbours' counts and shares take in part of that weight.", "These states are calculated without spin–orbit coupling, which would split Te 5p.", "The remaining notes are on the crystal's structure and ground state.", "The gap in r²SCAN is typically 20 to 30% too narrow, by our tests."], "structure": {"cell": {"a": 5.342, "b": 9.188, "c": 7.646, "beta": 129.01}, "sites": [["Zn", "4e", 0.1686, 0.0413, 0.3978], ["Te", "4e", 0.3396, 0.7041, 0.6012], ["O", "4e", 0.077, 0.1415, 0.1348], ["O", "4e", 0.2042, 0.6088, 0.1178], ["O", "4e", 0.3821, 0.6335, 0.8595]], "relaxed_in": "r²SCAN", "starting_structure": "a calculated one from the Open Quantum Materials Database"}, "values": {"filled_shells": {"Zn 3d": {"electrons_per_atom": 9.9, "centre_eV": -4.7, "lower_mark_eV": -5.8, "upper_mark_eV": -2.7}, "Te 5s": {"electrons_per_atom": 1.4, "centre_eV": -8.13, "lower_mark_eV": -10.4, "upper_mark_eV": -0.8}, "Te 5p": {"electrons_per_atom": 1.9, "centre_eV": -4.31, "lower_mark_eV": -6.3, "upper_mark_eV": -1.0}, "O 2p": {"electrons_per_atom": 5.1, "centre_eV": -2.99, "lower_mark_eV": -6.4, "upper_mark_eV": -0.8}}, "shares_within_0.3_eV_of_the_valence_band_top_percent": {"O 2p": 70, "Te 5p": 11, "Te 5s": 11, "Zn 3d": 5, "the rest": 3}, "shares_within_0.3_eV_of_the_conduction_band_bottom_percent": {"Te 5p": 58, "O 2p": 15, "Te 5s": 1, "the rest": 26}, "shares_of_the_highest_filled_state_percent": {"O 2p": 71, "Te 5s": 12, "Te 5p": 12, "Zn 3d": 2, "the rest": 3}, "shares_of_the_lowest_empty_state_percent": {"Te 5p": 59, "O 2p": 13, "Te 5s": 1, "the rest": 26}}, "ground_state": {"method": "r²SCAN", "program": "our DFT code", "energy_above_hull_meV_per_atom": 33, "magnetic_order": "none"}, "notes_on_the_results": {"notes": ["The remaining notes are on the crystal's structure and ground state.", "Another structure of this formula, a measured one (COD 1528556) in space group Pbca, lies 33 meV per atom below the crystal."]}, "run_times": {"this_property": ["Our DFT code, r²SCAN single point with density of states (20 atoms, 75 k-points, 660-point k-mesh for the density of states): 37 s on 16 vCPUs (AMD EPYC)."]}}